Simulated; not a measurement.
{"formula": "La3Ag8Zn3", "space_group": "C2/m", "property": "plasma frequency and Fermi velocity", "method": {"name": "r²SCAN", "program": "The DFT code and BoltzTraP2 26.3.1", "known_error": "In our tests on 28 metals, its plasma frequencies missed the measured ones by 13% in the median and were mostly too high, most of all in the magnets Fe and FeSn, at 1.7 and 2.6 times the measured."}, "notes": ["BoltzTraP2 interpolated the bands from 3958 irreducible k-points. The sums over the Fermi surface are at 300 K, without spin–orbit coupling. The plasma frequency is Drude's, unscreened. All electrons are taken to have one mean free path λ, which isn't calculated. Correlations that make electrons heavier are left out."], "values": {"plasma_frequency_eV": 3.32, "rms_fermi_velocity_1e5_m_per_s": 3.92, "resistivity_times_mean_free_path_1e-16_ohm_m2": 19.3, "lowest_plasma_frequency_eV": 3.08, "highest_plasma_frequency_eV": 3.62, "resistivity_times_mean_free_path_along_best_axis_1e-16_ohm_m2": 16.8, "resistivity_times_mean_free_path_along_worst_axis_1e-16_ohm_m2": 22.1}, "structure": {"cell": {"a": 16.333, "b": 4.703, "c": 9.28, "beta": 123.66}, "sites": [["La", "2a", 0, 0, 0], ["La", "4i", 0.2954, 0, 0.2954], ["Ag", "4i", 0.1254, 0, 0.8349], ["Ag", "4i", 0.132, 0, 0.4158], ["Ag", "4i", 0.3375, 0, 0.9721], ["Ag", "4i", 0.4969, 0, 0.6804], ["Zn", "2c", 0, 0, 0.5], ["Zn", "4i", 0.334, 0, 0.6846]], "relaxed_in": "r²SCAN", "starting_structure": "a calculated one from the Alexandria database"}, "ground_state": {"method": "r²SCAN", "program": "dft", "energy_above_hull_meV_per_atom": 25, "magnetic_order": "none"}, "notes_on_the_results": {"notes": ["The plasma frequency is 3.62 eV along b, 3.22 at 14° from the normal to the ab plane and 3.08 at 14° from a, with a root mean square of 3.32. On their own k-mesh, these sums have 0.58 states per eV and atom at the Fermi level.", "The resistivity times λ is 16.8 × 10⁻¹⁶ Ω m² along b, 19.8 at 16° from c and 22.1 at 16° from the normal to the bc plane, with a harmonic mean of 19.3."]}, "run_times": {"this_property": ["r²SCAN single point with band energies, 14 runs (14 atoms, 144 k-points): from 16 s (bands at 72 k-points) to 69 s (bands at 791 k-points) on 16 vCPUs (AMD EPYC), summing to 12 min.", "BoltzTraP2, band interpolation and Boltzmann transport, 4 runs (14 atoms, 7 bands): from 3 s (72 irreducible k-points) to 11 s (1,412 irreducible k-points) on 4 vCPUs (AMD EPYC), summing to 21 s.", "BoltzTraP2, band interpolation and Boltzmann transport (14 atoms, 7 bands, 3,958 irreducible k-points): 81 s on 32 vCPUs (AMD EPYC).", "Together these used 3.8 vCPU-hours."]}}